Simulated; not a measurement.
{"formula": "Li4YOsO6", "space_group": "C2", "property": "refractive index and optical absorption", "method": {"name": "r²SCAN by independent particles, moved to HSE06's gap, without excitons, local fields, phonons or spin–orbit coupling", "program": "dft", "known_error": "We have no test on magnets, and in our tests on 54 other crystals with direct gaps over 1.2 eV, it missed the refractive index measured below the gap by 3% on average."}, "notes": ["In a magnet one shift for all transitions is crude, and those within an ion's own shell, which colour many such crystals, are missing. If p, d or f levels of Os form a band edge, spin–orbit coupling mixes them, which can brighten a weak or forbidden transition, though not one that parity forbids, and can shrink the spread between polarisations.", "Spin–orbit coupling, which is left out, may change the gap and this spectrum.", "The onsets share the error of HSE06's gap. In our one test on a magnet of a 4d or 5d metal HSE06's gap was about 2 eV wider than the measured one, and in 44 magnetic insulators of 3d metals it missed by 0.7 eV on average.", "The remaining notes are on the crystal's structure and ground state.", "With spin–orbit coupling a gap in r²SCAN is usually too narrow, so it needn't be nearer the real one than the gap without.", "The magnetic orders were compared without spin–orbit coupling, which is strong on Os, and can change which is lowest.", "r²SCAN can choose the wrong magnetic order, or give one to a crystal that really has none."], "caution": "The crystal's structure or ground state is in some doubt; see the notes after the results.", "structure": {"cell": {"a": 5.32, "b": 9.48, "c": 5.154, "beta": 107.57}, "sites": [["Li", "2a", 0, 0, 0], ["Li", "2a", 0, 0.2811, 0], ["Li", "2a", 0, 0.6781, 0], ["Li", "2b", 0, 0.8138, 0.5], ["Y", "2b", 0, 0.4793, 0.5], ["Os", "2b", 0, 0.1485, 0.5], ["O", "4c", 0.2128, 0.0003, 0.7351], ["O", "4c", 0.2353, 0.1508, 0.2658], ["O", "4c", 0.2238, 0.2972, 0.7356]], "relaxed_in": "r²SCAN", "starting_structure": "a calculated one from the Open Quantum Materials Database"}, "values": {"refractive_index_at_long_wavelengths": 2.02, "electronic_permittivity": 4.07, "refractive_index_at_589_nm": 2.09, "refractive_index_at_589_nm_by_polarisation": {"perpendicular to the ab plane": 2.05, "along a": 2.09, "along b": 2.12}, "birefringence_at_long_wavelengths": 0.07, "birefringence_at_589_nm": 0.077, "abbe_number": 16, "onset_of_direct_absorption_at_1_per_μm_eV": 2.97, "onset_above_band_gap_eV": 0.1, "onset_of_direct_absorption_at_10_per_μm_eV": 3.11, "direct_absorption_at_589_nm_per_μm": 0, "efficiency_of_an_ideal_solar_cell_0.5_μm_thick_by_direct_absorption_percent": 3.5}, "ground_state": {"method": "r²SCAN", "program": "dft", "energy_above_hull_meV_per_atom": 35, "magnetic_order": "antiferromagnetic"}, "notes_on_the_results": {"notes": ["Every transition is moved up by 1.28 eV, which makes the least direct gap 2.93 eV, as in HSE06. The band gap in HSE06 is 2.86 eV, and without phonons nothing is absorbed between the two.", "The transition across r²SCAN's least direct gap is forbidden or nearly so: its Kane energy 2|p|²/m is under 0.01 eV. No transition at that point up to 3.0 eV higher has a mean Kane energy of 1 eV.", "Some polarisation reaches 1 per μm at 2.94 eV, and at 3.04 eV all of them do, a spread of 0.10 eV. The first polarisation lies along b and the last at 41° from c, 90° apart.", "Up to 10 eV, the mean ε₂, smoothed by 0.1 eV, has peaks of 1.5 at 3.2 eV, 4.6 at 5.1 eV and 5.2 at 8.7 eV.", "Sunlight (AM1.5G) offers 2.6 mA/cm² above the band gap of 2.86 eV, of which a film 500 nm thick on a mirror, with no reflection at its front, absorbs 1.5 by direct transitions. With only the radiative loss of a perfect absorber with that gap, a film's efficiency would be 3.5%.", "The remaining notes are on the crystal's structure and ground state.", "Without a U, the gap in r²SCAN of a compound with moments on an open d shell can be several times too narrow."]}, "run_times": {"this_property": ["HSE06 single point with band energies (24 atoms, 36 k-points, bands at 5 k-points, spin-polarised): 75 s on 16 vCPUs (Intel Xeon).", "r²SCAN single point with independent-particle optics (24 atoms, 144 k-points, 155 bands, k·p interpolation between the k-points, spin-polarised): 98 s on 16 vCPUs (Intel Xeon).", "r²SCAN single point with independent-particle optics (24 atoms, 144 k-points, 1 k-point for the optics, 52 empty bands, spin-polarised): 41 s on 16 vCPUs (Intel Xeon).", "Together these used 57 vCPU-minutes."]}}